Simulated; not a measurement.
{"formula": "GdYCu2O4", "space_group": "P-3m1", "property": "electric field gradients and quadrupole couplings", "method": {"name": "r²SCAN", "program": "dft", "known_error": "In our tests on 74 crystals, none a known magnet or with a U, 83 quadrupole couplings lay typically 10% from the measured ones, but small ones can be far off, and in four salts with nearly degenerate d orbitals Fe's Mössbauer splittings were mostly 1.6 to 3 times too large."}, "notes": ["The gradients are for atoms at rest. Vzz is the tensor's principal value of largest size. A coupling is the size of eQVzz/h, for the isotope's tabulated quadrupole moment Q (Stone, IAEA, INDC(NDS)-0833, 2021). A site's number counts its element's sites in the structure's order.", "Spin–orbit coupling is left out, which can move the gradients at and beside Gd. In our tests it moved some heavy elements' by next to nothing, and Bi's in Bi₂Se₃ by over half.", "The gradient at Gd is less sure than the known error says: in our tests on three metals, Gd's was 0.4 to 1.6 times the measured one.", "The gradients are those of the magnetic state, whose order, uneven filling of the orbitals or slight distortion can give a site a gradient or an asymmetry that the structure's symmetry forbids. Where it makes a site's atoms differ, the largest is given. An NQR line leaves out the hyperfine field of that order, which would split it.", "The remaining notes are on the crystal's structure and ground state.", "r²SCAN binds monovalent Cu in oxides too weakly against divalent Cu and the metal, by about 0.1 eV for each Cu atom in our test against measurement. So it makes Cu₂O unstable against CuO and Cu, though the real one is stable.", "The gap in r²SCAN is typically 20 to 30% too narrow, by our tests.", "r²SCAN can choose the wrong magnetic order, or give one to a crystal that really has none."], "values": {"sites": {"Gd": {"Vzz_1e21_V_per_m2": 23.3, "asymmetry": 0.0, "isotope": "155Gd", "quadrupole_coupling_size_MHz": 715, "highest_NQR_line_MHz": 358}, "Y": {"Vzz_1e21_V_per_m2": 12.5, "asymmetry": 0.0}, "Cu": {"Vzz_1e21_V_per_m2": -9.08, "asymmetry": 0.0, "Vzz_axis": "along c (towards a neighbouring O)", "isotope": "63Cu", "quadrupole_coupling_size_MHz": 48.3, "highest_NQR_line_MHz": 24.1}, "O1": {"Vzz_1e21_V_per_m2": 4.68, "asymmetry": 0.0, "isotope": "17O", "quadrupole_coupling_size_MHz": 2.9, "highest_NQR_line_MHz": 0.87}, "O2": {"Vzz_1e21_V_per_m2": 4.56, "asymmetry": 0.0, "isotope": "17O", "quadrupole_coupling_size_MHz": 2.83, "highest_NQR_line_MHz": 0.848}}}, "structure": {"cell": {"a": 3.572, "c": 11.332}, "sites": [["Gd", "1a", 0, 0, 0], ["Y", "1b", 0, 0, 0.5], ["Cu", "2d", "1/3", "2/3", 0.2519], ["O", "2d", "1/3", "2/3", 0.0926], ["O", "2d", "1/3", "2/3", 0.4113]], "relaxed_in": "r²SCAN", "starting_structure": "a calculated one from the Open Quantum Materials Database"}, "ground_state": {"method": "r²SCAN", "program": "dft", "energy_above_hull_meV_per_atom": 23, "magnetic_order": "antiferromagnetic"}, "notes_on_the_results": {"notes": ["By Löwdin's projections, Cu's d orbitals hold 9.63 electrons, and dxy + dx²−y² − (dxz + dyz)/2 − dz² is +0.33, with z along the axis of Vzz. These counts move charge from anions to cations, so they compare only between sites with like neighbours, and to about 0.03 electron. A positive imbalance makes Vzz more positive, but uneven p orbitals, which aren't counted, often outweigh it."]}, "run_times": {"this_property": ["r²SCAN single point with electric field gradients (32 atoms, 144 k-points, spin-polarised): 98 s on 16 vCPUs (Intel Xeon).", "r²SCAN single point (32 atoms, 144 k-points, spin-polarised): 62 s on 16 vCPUs (AMD EPYC).", "Together these used 43 vCPU-minutes."]}}